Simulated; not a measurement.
{"formula": "La6CoPt2Br3", "space_group": "C2/m", "property": "electric field gradients and quadrupole couplings", "method": {"name": "r²SCAN+rVV10", "program": "dft", "known_error": "In our tests on 74 crystals, none a known magnet or with a U, 83 quadrupole couplings lay typically 10% from the measured ones, but small ones can be far off, and in four salts with nearly degenerate d orbitals Fe's Mössbauer splittings were mostly 1.6 to 3 times too large."}, "notes": ["The gradients are for atoms at rest. Vzz is the tensor's principal value of largest size. A coupling is the size of eQVzz/h, for the isotope's tabulated quadrupole moment Q (Stone, IAEA, INDC(NDS)-0833, 2021). A site's number counts its element's sites in the structure's order.", "Spin–orbit coupling is left out, which can move the gradients at and beside Pt. In our tests it moved some heavy elements' by next to nothing, and Bi's in Bi₂Se₃ by over half.", "The gradients are those of the magnetic state, whose order, uneven filling of the orbitals or slight distortion can give a site a gradient or an asymmetry that the structure's symmetry forbids. Where it makes a site's atoms differ, the largest is given. An NQR line leaves out the hyperfine field of that order, which would split it."], "caution": "Some of these results are doubtful; see the notes after them.", "values": {"sites": {"La1": {"Vzz_1e21_V_per_m2": 2.85, "asymmetry": 0.5, "isotope": "139La", "quadrupole_coupling_size_MHz": 14.2, "highest_NQR_line_MHz": 2.96}, "La2": {"Vzz_1e21_V_per_m2": 2.75, "asymmetry": 0.42, "isotope": "139La", "quadrupole_coupling_size_MHz": 13.7, "highest_NQR_line_MHz": 2.88}, "Co": {"Vzz_1e21_V_per_m2": -0.71, "asymmetry": 0.23, "isotope": "59Co", "quadrupole_coupling_size_MHz": 7.25, "highest_NQR_line_MHz": 1.54}, "Pt": {"Vzz_1e21_V_per_m2": null}, "Br1": {"Vzz_1e21_V_per_m2": 2.32, "asymmetry": 0.13, "Vzz_axis": "at 37° to its shortest bond (to La)", "isotope": "79Br", "quadrupole_coupling_size_MHz": 17.3, "highest_NQR_line_MHz": 8.68}, "Br2": {"Vzz_1e21_V_per_m2": 1.64, "asymmetry": 0.55, "Vzz_axis": "along c", "isotope": "79Br", "quadrupole_coupling_size_MHz": 12.3, "highest_NQR_line_MHz": 6.43}}}, "structure": {"cell": {"a": 7.257, "b": 12.587, "c": 8.121, "beta": 107.3}, "sites": [["La", "4i", 0.2513, 0, 0.8024], ["La", "8j", 0.2245, 0.1586, 0.1978], ["Co", "2a", 0, 0, 0], ["Pt", "4g", 0, 0.3332, 0], ["Br", "2d", 0, 0.5, 0.5], ["Br", "4h", 0, 0.1657, 0.5]], "relaxed_in": "r²SCAN+rVV10", "starting_structure": "a calculated one from the Alexandria database"}, "ground_state": {"method": "r²SCAN+rVV10", "program": "dft", "energy_above_hull_meV_per_atom": 1, "magnetic_order": "ferromagnetic", "kind_of_order_is_decided_in_this_method": false}, "notes_on_the_results": {"notes": ["In 10²¹ V/m², Vzz comes out as −14.3 (asymmetry 0.05) at Pt. That isn't given as a value, since it's what is left of large parts that cancel, on which our codes have disagreed.", "By Löwdin's projections, Br1's p orbital along the axis of Vzz holds 1.77 electrons, and the two across it 1.82 each on average; Br2's p orbital along the axis of Vzz holds 1.77 electrons, and the two across it 1.82 each on average. These counts move charge from anions to cations, so they compare only between sites with like neighbours, and to about 0.03 electron. In our tests an imbalance of under 0.2 electron followed the gradient poorly.", "At La1, La2 and Co, a coarser mesh of k-points may change the gradient by up to a quarter, or by 0.04 × 10²¹ V/m² where it is small.", "The remaining notes are on the crystal's structure and ground state.", "The magnetic order is undecided, since the lowest states are too close to rank with confidence. DFT often gives a metal weak moments that the real one lacks, so this one's may not be real."]}, "run_times": {"this_property": ["r²SCAN+rVV10 single point with electric field gradients, 2 runs (12 atoms, spin-polarised): 3.5 min (294 k-points) and 6.0 min (567 k-points) on 16 vCPUs (Intel Xeon).", "r²SCAN+rVV10 single point (12 atoms, 240 k-points, spin-polarised): 3.9 min on 16 vCPUs (Intel Xeon).", "Together these used 3.6 vCPU-hours."]}}